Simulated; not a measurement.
{"formula": "NaTlCdF6", "space_group": "P4_2nm", "property": "orbital make-up of the electronic states", "method": {"name": "r²SCAN, with Löwdin's projections of the states", "program": "our DFT code", "known_error": "In our tests on 61 crystals, our DFT code and VASP agreed within 0.05 eV on a centre and 1 point on a share nine times in ten, but another choice of orbitals often changes a share by 10 to 60% of itself, and typically moves a centre by 0.1 eV, or by 0.3 for an early metal's d and 0.7 for a metal's p."}, "notes": ["Our DFT code projects the states on free atoms' orbitals, made orthogonal by Löwdin's method, and our own script averages over energy, so counts and shares are approximate.", "A shell's centre is the mean energy of the middle 80% of its filled states, over all its element's atoms, and its marks are the means around their 10% and 90% points. Its count includes its share of the bonds, so a formally empty shell has one too.", "What a shell has below the lowest energy that is counted, as in the 2s bands of N, O and F, is left out, so its count can be short.", "In our tests against measurement (in arXiv:1505.05245 and arXiv:2007.11150), r²SCAN put the d states of Zn and Cd 1.6 to 3.2 eV too high.", "Energies are from the valence-band top, and states are counted down to −12 eV, or −17 for Tl 6s and Cd 4d. A shell may have gaps between its marks, so its centre is a mean and needn't be a level. Weight in a distant band can pull a mark far out, and the centre too.", "The shares of the highest filled and the lowest empty state are means over any states that are degenerate with them. Those within 0.3 eV can differ, since a flatter band nearby can outweigh that state.", "These states are calculated without spin–orbit coupling, which would split Tl 6p.", "The remaining notes are on the crystal's structure and ground state.", "The gap of a halide in r²SCAN is typically 25 to 35% too narrow, by our tests."], "caution": "Some of these results are doubtful; see the notes after them.", "structure": {"cell": {"a": 5.107, "c": 10.48}, "sites": [["Na", "2a", 0, 0, 0], ["Tl", "2a", 0, 0, 0.334], ["Cd", "2a", 0, 0, 0.6666], ["F", "4c", 0.1892, 0.1892, 0.4963], ["F", "4c", 0.1939, 0.1939, 0.1747], ["F", "4c", 0.1997, 0.1997, 0.8298]], "relaxed_in": "r²SCAN", "starting_structure": "a calculated one from the Alexandria database"}, "values": {"filled_shells": {"Tl 6s": {"electrons_per_atom": 0.6, "centre_eV": -4.58, "lower_mark_eV": -5.4, "upper_mark_eV": -3.7}, "Tl 6p": {"electrons_per_atom": 0.5, "centre_eV": -2.31, "lower_mark_eV": -3.8, "upper_mark_eV": -1.4}, "Cd 4d": {"electrons_per_atom": 9.9, "centre_eV": -4.57, "lower_mark_eV": -5.2, "upper_mark_eV": -2.0}, "F 2p": {"electrons_per_atom": 5.7, "centre_eV": -1.53, "lower_mark_eV": -3.7, "upper_mark_eV": -0.5}}, "shares_within_0.3_eV_of_the_valence_band_top_percent": {"F 2p": 80, "Cd 4d": 14, "the rest": 5}, "shares_within_0.3_eV_of_the_conduction_band_bottom_percent": {"Tl 6s": 38, "F 2p": 19, "Tl 6p": 1, "the rest": 43}, "shares_of_the_highest_filled_state_percent": {"F 2p": 80, "Cd 4d": 15, "the rest": 5}, "shares_of_the_lowest_empty_state_percent": {"Tl 6s": 36, "F 2p": 17, "the rest": 47}}, "ground_state": {"method": "r²SCAN", "program": "our DFT code", "energy_above_hull_meV_per_atom": 25, "magnetic_order": "none"}, "notes_on_the_results": {"notes": ["The rest of the states lies in shells that aren't named, such as most elements' outer s, or in no orbital, as between the atoms. At the conduction-band bottom it is so large that the named shells are a poor description. Most metals' empty p shells aren't projected on, so their neighbours' counts and shares take in part of that weight."]}, "run_times": {"this_property": ["Our DFT code, r²SCAN single point with density of states (18 atoms, 75 k-points, 726-point k-mesh for the density of states): 33 s on 16 vCPUs (Intel Xeon)."]}}